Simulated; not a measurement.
{"formula": "ZrSb(PO4)3", "space_group": "R3c", "property": "refractive index and optical absorption", "method": {"name": "r²SCAN by independent particles, moved to HSE06's gap, without excitons, local fields, phonons or spin–orbit coupling", "program": "dft", "known_error": "In our tests on 54 crystals with direct gaps over 1.2 eV, it missed the refractive index measured below the gap by 3% on average, while Abbe numbers were about a quarter too high, and absorption near the edge was often only half the measured."}, "notes": ["If p, d or f levels of Sb form a band edge, spin–orbit coupling mixes them, which can brighten a weak or forbidden transition, though not one that parity forbids, and can shrink the spread between polarisations.", "The remaining notes are on the crystal's structure and ground state.", "The gap in r²SCAN is typically 20 to 30% too narrow, by our tests."], "structure": {"cell": {"a": 8.722, "c": 22.303}, "sites": [["Zr", "6a", 0, 0, 0.0009], ["Sb", "6a", 0, 0, 0.2173], ["P", "18b", 0.0627, 0.3733, 0.2795], ["O", "18b", 0.0122, 0.1914, 0.5583], ["O", "18b", 0.0592, 0.1956, 0.2725], ["O", "18b", 0.1318, 0.4555, 0.6232], ["O", "18b", 0.1815, 0.4547, 0.336]], "relaxed_in": "r²SCAN", "starting_structure": "a guess, made by putting other elements into another crystal's structure, and relaxing or resizing it with learned potentials"}, "values": {"refractive_index_at_long_wavelengths": 1.63, "electronic_permittivity": 2.67, "refractive_index_at_589_nm": 1.65, "refractive_index_at_589_nm_by_polarisation": {"across c": 1.66, "along c": 1.65}, "birefringence_at_long_wavelengths": 0.009, "birefringence_at_589_nm": 0.01, "abbe_number": 50, "onset_of_direct_absorption_at_1_per_μm_eV": 5.09, "onset_above_band_gap_eV": 0.69, "onset_of_direct_absorption_at_10_per_μm_eV": 6.76, "direct_absorption_at_589_nm_per_μm": 0, "efficiency_of_an_ideal_solar_cell_0.5_μm_thick_by_direct_absorption_percent": 0.0}, "ground_state": {"method": "r²SCAN", "program": "dft", "energy_above_hull_meV_per_atom": 3, "magnetic_order": "none"}, "notes_on_the_results": {"notes": ["Every transition is moved up by 1.12 eV, which makes the least direct gap 4.40 eV, as in HSE06. That is also its band gap.", "The transition across r²SCAN's least direct gap, at Γ, is forbidden or nearly so: its Kane energy 2|p|²/m is under 0.01 eV. The first transition at that point whose mean Kane energy is 1 eV or more lies 1.97 eV higher.", "Direct absorption that is under 1 per μm, but can still matter in a thick piece, begins at the least direct gap of 4.40 eV.", "Some polarisation reaches 1 per μm at 5.02 eV, and at 5.13 eV all of them do, a spread of 0.11 eV. By axis, it is first reached at 5.02 eV across c and 5.13 eV along c.", "Up to 11 eV, the mean ε₂, smoothed, has peaks of 3.1 at 7.3 eV and 1.1 at 9.0 eV.", "The onsets share the error of HSE06's gap. In our tests on crystals other than halides to which it gave 4 to 6 eV, HSE06 missed 14 measured band gaps by 0.4 eV on average, nearly always too narrow, and 28 edges of absorption by as much, either way."]}, "run_times": {"this_property": ["HSE06 single point with band energies (34 atoms, 16 k-points, bands at 2 k-points): 51 s on 16 vCPUs (AMD EPYC).", "r²SCAN single point with independent-particle optics, 2 runs (34 atoms, 50 k-points): 55 s (1 k-point for the optics, 64 empty bands) and 16 min (114 empty bands) on 4 vCPUs (AMD EPYC).", "Together these used 83 vCPU-minutes."]}}